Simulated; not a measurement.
{"formula": "FeF3", "space_group": "R-3c", "property": "band gap and magnetic moments under pressure", "method": {"name": "r²SCAN+U (U = 2.5 eV on Fe), from cells of slightly less and more volume with the shape and atoms relaxed, at 0 K", "program": "dft", "known_error": "In our tests of r²SCAN on nine mostly stiff crystals without moments, the gap's dE/d ln V was on average 1.0 eV from the measured one and its dE/dP 7 meV per GPa, though a soft crystal's error per GPa can be many times that, and those tests say nothing of a magnet's slopes."}, "notes": ["The remaining notes are on the crystal's structure and ground state.", "In our tests on five chlorides and bromides, the gap in r²SCAN with a U was up to 1.5 eV too narrow. We have tested no fluoride, whose gap may be several eV too narrow.", "r²SCAN+U can choose the wrong magnetic order, or give one to a crystal that really has none."], "caution": "Some of these results are doubtful; see the notes after them.", "values": {"gap_slope_with_pressure_meV_per_GPa": -50.3, "gap_slope_with_log_volume_eV": 0.91, "least_direct_gap_slope_with_log_volume_eV": 0.91, "log_moment_slope_with_log_volume": -0.01, "hydrostatic_bulk_modulus_GPa": 18.0}, "measured": ["The measured bulk modulus is 14 ± 1 GPa, with a pressure derivative of 12, by neutron diffraction under pressure, on a powder (Jørgensen and Smith, Acta Crystallographica Section A, 2006).", "A bulk modulus that is fitted to volumes under pressure depends on how fast the fit lets it rise with pressure, and can be off by several per cent. At room temperature it also tends to lie below its value at 0 K.", "Measured: bulk modulus 12 GPa (powder, high-pressure energy-dispersive X-ray diffraction)."], "structure": {"cell": {"a": 5.142, "c": 13.426}, "sites": [["Fe", "6b", 0, 0, 0], ["F", "18e", 0.3973, 0, 0.25]], "relaxed_in": "r²SCAN+U (U = 2.5 eV on Fe)", "starting_structure": "a measured one from the Crystallography Open Database"}, "ground_state": {"method": "r²SCAN+U", "program": "dft", "energy_above_hull_meV_per_atom": 0, "band_gap_eV": 4.15, "magnetic_order": "antiferromagnetic"}, "notes_on_the_results": {"notes": ["With 2% less and more volume (steps of 0.02 in ln V), and the shape and atoms relaxed, in the same magnetic order, the pressure changes by +0.38 and −0.34 GPa, which is a bulk modulus of 18.0 GPa. Each 1% of volume changes a by 0.52% and c by −0.05%.", "The r²SCAN+U gap changes by −18 meV when squeezed and by +18 meV when stretched, so dE/d ln V is 0.91 eV and dE/dP is −50.3 meV per GPa.", "The gap stays direct, so the least direct gap has nearly the same slope.", "The integral of the spin density's size, which is 1.14 μB per atom, changes by +0.03% when squeezed and by −0.03% when stretched, so d ln m/d ln V is −0.01.", "A slope of under 1 eV in the volume is within the method's error, so even its sign is unsure."]}, "run_times": {"this_property": ["r²SCAN+U relaxation in a fixed cell, 5 runs (8 atoms, 432 k-points, spin-polarised): from 8 s (1 step) to 11 s (3 steps) on 16 vCPUs (AMD EPYC), summing to 44 s.", "r²SCAN+U single point with band energies, 3 runs (8 atoms, 432 k-points, bands at 42 k-points, spin-polarised): 6 to 12 s each on 16 vCPUs (AMD EPYC), summing to 26 s.", "Together these used 19 vCPU-minutes."]}}